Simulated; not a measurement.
{"formula": "SrCa5Po6", "space_group": "C2/m", "property": "relaxed structure and formation energy", "method": {"name": "r²SCAN+rVV10", "program": "our DFT code", "known_error": "On compounds with a large volume per atom in our tests, it missed measured formation enthalpies by 0.06 eV per atom and volumes by 1.7% on average."}, "notes": ["A learned potential took the relaxation's first steps, and DFT finished it. No distortion of lower symmetry was looked for, except any that an order of spins or orbitals brings, so the crystal may be unstable against one.", "The values with spin–orbit coupling rest on a further run, with no atom moved. All the others leave it out. In our tests on six compounds, our DFT code and VASP differed by 0.01 eV per atom on average in the coupling's effect on the formation energy.", "The hull is built from a list of measured and predicted phases of these elements, in the same method. Most of those were relaxed by a learned potential and then loosely by DFT, which in a few left the potential's cell as it was.", "Without spin–orbit coupling, which lowers free atoms of Tl, Pb, Bi and Po, the cohesive energy is too high.", "The density takes Po's mass number as 209.", "A label such as Ca1 counts that element's sites, in the structure's order.", "Our list of phases has no other structure of this formula, so none was compared.", "Nearly all the compounds of Po from which the hull is built are copies of like elements' compounds, so a missing competing phase is likelier than usual.", "Polonium has no stable isotope, so this crystal is radioactive.", "Without spin–orbit coupling, the gap in r²SCAN+rVV10 of a compound of Pb, Bi or Po can be far wider than the real one, as it is in PbTe and Bi₂Te₃.", "With spin–orbit coupling a gap in r²SCAN+rVV10 is usually too narrow, so it needn't be nearer the real one than the gap without."], "values": {"formation_energy_eV_per_atom": -1.649, "energy_above_hull_meV_per_atom": 5, "cohesive_energy_eV_per_atom": 3.96, "band_gap_eV": 1.75, "gap_is_direct": false, "least_direct_gap_eV": 2.44, "density_g_per_cm3": 6.07, "volume_Å3_per_atom": 35.18, "magnetic_order": "none", "formation_energy_with_spin_orbit_eV_per_atom": -1.537, "band_gap_with_spin_orbit_eV": 0.97, "least_direct_gap_with_spin_orbit_eV": 1.69, "dimensions_of_bonding": 3, "is_polar": false, "nearest_neighbours_Å": {"Ca–Po": 3.21, "Sr–Po": 3.34}, "neighbours": {"Sr": "6 Po at 3.34 Å [octahedron]", "Ca1": "6 Po (2 at 3.21 and 4 at 3.28 Å) [octahedron]", "Ca2": "6 Po (4 at 3.27 and 2 at 3.28 Å) [octahedron]", "Ca3": "6 Po (2 at 3.23, 2 at 3.27 and 2 at 3.28 Å) [octahedron]", "Po1": "5 Ca (1 at 3.21, 2 at 3.27 and 2 at 3.28 Å) and 1 Sr at 3.34 Å", "Po2": "5 Ca (1 at 3.23, 2 at 3.27 and 2 at 3.28 Å) and 1 Sr at 3.34 Å"}, "lowest_mixture_of_other_formulas": [{"formula": "CaPo", "space_group": "Fm-3m", "share_of_atoms": 0.833, "formation_energy_eV_per_atom": -1.632, "structure_is_by_analogy": true}, {"formula": "SrPo", "space_group": "Fm-3m", "share_of_atoms": 0.167, "formation_energy_eV_per_atom": -1.764}], "energy_above_that_mixture_meV_per_atom": 5}, "structure": {"cell": {"a": 8.027, "b": 13.902, "c": 8.025, "beta": 109.49}, "sites": [["Sr", "2a", 0, 0, 0], ["Ca", "2d", 0, 0.5, 0.5], ["Ca", "4g", 0, 0.3326, 0], ["Ca", "4h", 0, 0.1646, 0.5], ["Po", "4i", 0.2562, 0, 0.7463], ["Po", "8j", 0.2447, 0.3297, 0.7455]], "relaxed_in": "r²SCAN+rVV10", "before_relaxation": {"source": "a guess, made by putting other elements into another crystal's structure, with its cell estimated from like compounds, by learned potentials and a fit to DFT's volumes", "space_group": "C2/m", "cell": {"a": 8.07, "b": 13.979, "c": 8.065, "beta": 109.51}, "sites": [["Sr", "2a", 0, 0, 0], ["Ca", "2d", 0, 0.5, 0.5], ["Ca", "4g", 0, 0.3327, 0], ["Ca", "4h", 0, 0.1658, 0.5], ["Po", "4i", 0.255, 0, 0.7461], ["Po", "8j", 0.2456, 0.3303, 0.7465]]}}, "notes_on_the_results": {"notes": ["The formation energy is relative to fcc Sr (ferromagnetic in r²SCAN+rVV10, unlike the real metal; the moments lower that metal by about 8 meV per Sr atom), fcc Ca and simple cubic Po.", "The relaxed crystal is itself among the listed phases, one built by analogy with a form of SrCa₅Te₆.", "No moments survive from a start with parallel spins.", "The band gap is indirect, from Γ to the zone-boundary point k = (0, 1, 0). The least direct gap lies at Γ. Here k is in the reciprocal axes of the conventional cell."]}, "run_times": {"relaxation_and_ground_state": ["The learned potential PET-MAD, first guess at the structure, which DFT may not use (12 atoms): 10 s on 4 vCPUs (Intel Xeon).", "Our DFT code, r²SCAN+rVV10 single point, 2 runs (12 atoms): 42 s (20 k-points) and 1.9 min (3×3×3 k-mesh, spin-polarised) on 4 vCPUs (Intel Xeon).", "Our DFT code, r²SCAN+rVV10 relaxation, 2 runs (12 atoms): 49 s (96 k-points, 2 steps) and 2.1 min (3×3×3 k-mesh, 9 steps) on 16 vCPUs (Intel Xeon).", "Our DFT code, r²SCAN+rVV10 single point with band energies, 2 runs (12 atoms, 3×3×3 k-mesh): 34 s (bands at 72 k-points) and 43 s (bands at 75 k-points) on 16 vCPUs (Intel Xeon).", "Our DFT code, r²SCAN+rVV10+SOC single point with band energies, 2 runs (12 atoms, 20 k-points): 88 s (bands at 11 k-points) and 34 min (with a search for the band edges over many further k-points) on 16 vCPUs (Intel Xeon).", "Together these used 11 vCPU-hours."]}}